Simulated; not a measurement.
{"formula": "ScIn4Cl7", "space_group": "C2/m", "property": "band gap", "method": {"name": "HSE06, without phonons or spin–orbit coupling, but for the values that name the coupling", "program": "dft", "known_error": "In our tests on 31 oxides and halides of Zn, Cd, Ga, In, Ge, Sn or Sb, HSE06's gap was nearly always narrower than the measured one, by 0.55 eV on average."}, "notes": ["Coordinates of k are in the reciprocal axes of the conventional cell."], "structure": {"cell": {"a": 19.827, "b": 5.031, "c": 7.133, "beta": 105.82}, "sites": [["Sc", "2a", 0, 0, 0], ["In", "4i", 0.3075, 0, 0.7732], ["In", "4i", 0.4195, 0, 0.3696], ["Cl", "2b", 0, 0.5, 0], ["Cl", "4i", 0.0761, 0, 0.3369], ["Cl", "4i", 0.1083, 0, 0.8878], ["Cl", "4i", 0.2769, 0, 0.3449]], "relaxed_in": "r²SCAN+rVV10", "starting_structure": "a calculated one from the Alexandria database"}, "values": {"band_gap_eV": 2.5, "gap_type": "direct", "valence_top_at": "zone-boundary point k = (1, 0, 0)", "conduction_bottom_at": "zone-boundary point k = (1, 0, 0)", "least_direct_gap_eV": 2.5, "band_gap_with_spin_orbit_eV": 2.5}, "ground_state": {"method": "r²SCAN+rVV10", "program": "dft", "energy_above_hull_meV_per_atom": 32, "band_gap_eV": 1.76, "magnetic_order": "none"}, "notes_on_the_results": {"notes": ["The conduction bands are as low at Γ, to within 0.01 eV.", "Spin–orbit coupling doesn't change the gap in r²SCAN on this structure, and so is taken not to change HSE06's.", "In r²SCAN the coupling makes the gap indirect."]}, "run_times": {"this_property": ["HSE06 single point with band energies (12 atoms, 36 k-points, bands at 4 k-points): 14 s on 16 vCPUs (AMD EPYC).", "r²SCAN single point, 2 runs (12 atoms): 6 s (36 k-points) and 12 s (120 k-points) on 4 vCPUs (AMD EPYC).", "r²SCAN single point with band energies, 2 runs (12 atoms, 36 k-points): 6 s (bands at 77 k-points) and 7 s (bands at 47 k-points) on 16 vCPUs (AMD EPYC).", "r²SCAN single point with band energies (12 atoms, 36 k-points, bands at 17 k-points): 7 s on 4 vCPUs (AMD EPYC).", "r²SCAN+SOC single point with band energies (12 atoms, 36 k-points, with a search for the band edges over many further k-points): 12 s on 16 vCPUs (Intel Xeon).", "Together these used 12 vCPU-minutes.", "Of these, the runs added for a study of the band edges with spin–orbit coupling (methods run: r²SCAN, r²SCAN+SOC) used 8.3 vCPU-minutes.", "A calculation may also rest on runs that weren't added for it."]}}